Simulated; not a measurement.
{"formula": "Ca3SnS4", "space_group": "P4/mmm", "property": "band gap", "method": {"name": "HSE06, without phonons or spin–orbit coupling, but for the values that name the coupling", "program": "dft"}, "notes": ["The change that spin–orbit coupling makes to the gap is from HSE06 made self-consistent with it.", "In our tests on 16 gaps under 4 eV, HSE06 with the coupling was 0.2 eV narrower than measured on average, and it can be 1 eV narrower in an ionic crystal."], "values": {"band_gap_eV": 0.74, "gap_type": "indirect, but nearly direct", "valence_top_at": "R", "conduction_bottom_at": "X", "least_direct_gap_eV": 0.75, "least_direct_gap_at": "X", "band_gap_with_spin_orbit_eV": 0.69, "least_direct_gap_with_spin_orbit_eV": 0.7}, "structure": {"cell": {"a": 4.05, "c": 11.494}, "sites": [["Ca", "1a", 0, 0, 0], ["Ca", "2h", 0.5, 0.5, 0.2491], ["Sn", "1b", 0, 0, 0.5], ["S", "1c", 0.5, 0.5, 0], ["S", "1d", 0.5, 0.5, 0.5], ["S", "2g", 0, 0, 0.2468]], "relaxed_in": "r²SCAN", "starting_structure": "a calculated one from the Alexandria database"}, "ground_state": {"method": "r²SCAN", "program": "dft", "energy_above_hull_meV_per_atom": 34, "band_gap_eV": 0.55, "band_gap_with_spin_orbit_eV": 0.5, "magnetic_order": "none"}, "notes_on_the_results": {"notes": ["At their nearest, the two edges' k-points lie 0.27 Å⁻¹ apart."], "on_the_method": {"known_error": "In our tests on 27 semiconductors to which it gave under 1 eV, HSE06 missed the measured gap by 0.2 eV on average."}}, "run_times": {"this_property": ["HSE06 single point with band energies, 2 runs (8 atoms): 8 s (16 k-points, bands at 1 k-point) and 26 s (147 k-points, bands at 5 k-points) on 16 vCPUs (AMD EPYC).", "HSE06+SOC single point with band energies (8 atoms, 16 k-points, bands at 1 k-point): 44 s on 16 vCPUs (AMD EPYC).", "Together these used 21 vCPU-minutes."]}}